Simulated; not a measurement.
{"formula": "CaSnF6", "space_group": "Fm-3m", "property": "a calculation that gave no result", "of": {"calculation": "band gap's change with temperature"}, "method": {"name": "the non-adiabatic theory of Allen, Heine and Cardona, with r²SCAN's electrons and harmonic phonons from displaced atoms in a supercell", "program": "VASP 6.6.1, and our DFT code for the ground state and the response to a field"}, "notes": ["The remaining notes are on the crystal's structure and ground state.", "The gap of a halide in r²SCAN is typically 25 to 35% too narrow, by our tests."], "structure": {"cell": {"a": 8.427}, "sites": [["Ca", "4a", 0, 0, 0], ["Sn", "4b", 0.5, 0.5, 0.5], ["F", "24e", 0.2664, 0, 0]], "relaxed_in": "r²SCAN", "starting_structure": "a calculated one from the Materials Project"}, "ground_state": {"method": "r²SCAN", "program": "our DFT code", "energy_above_hull_meV_per_atom": 0, "magnetic_order": "none"}, "notes_on_the_results": {"notes": ["In VASP's runs for the vibrations, its electrons didn't reach self-consistency within our tolerance and number of steps."]}, "run_times": {"this_calculation": ["Our DFT code, r²SCAN single point (8 atoms, 4×4×4 k-mesh): 6 s on 4 vCPUs (AMD EPYC).", "Our DFT code, r²SCAN DFPT permittivity and Born charges with their ground state (8 atoms, 4×4×4 k-mesh, further k-points of its own for the field's response): 10 s on 4 vCPUs (AMD EPYC).", "The learned potential PET-OMAD, relaxation, and quasi-harmonic phonons in supercells (8-atom unit cell): 57 s on 4 vCPUs (Intel Xeon)."]}}